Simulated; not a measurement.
{"formula": "Cu3CoCr8Se16", "space_group": "P-4m2", "property": "orbital make-up of the electronic states", "method": {"name": "r²SCAN, with Löwdin's projections of the states", "program": "our DFT code", "known_error": "In our tests on 61 crystals, our DFT code and VASP agreed within 0.05 eV on a centre and 1 point on a share nine times in ten, but another choice of orbitals often changes a share by 10 to 60% of itself, and typically moves a centre by 0.1 eV, or by 0.3 for an early metal's d and 0.7 for a metal's p."}, "notes": ["Our DFT code projects the states on free atoms' orbitals, made orthogonal by Löwdin's method, and our own script averages over energy, so counts and shares are approximate.", "A shell's centre is the mean energy of the middle 80% of its filled states, over all its element's atoms, and its marks are the means around their 10% and 90% points. Its count includes its share of the bonds, so a formally empty shell has one too.", "Energies are from the Fermi level, and states are counted down to −12 eV, or −17 for Cr 3d and Se 4p. A shell may have gaps between its marks, so its centre is a mean and needn't be a level. Weight in a distant band can pull a mark far out, and the centre too.", "Densities of states are of both spins, and are converged to about 5%, except beside narrow peaks and in dips. Those at the Fermi level are averaged over about 0.1 eV, so beside a steep edge they take in its tail.", "The rest of the states lies in shells that aren't named, such as most elements' outer s, or in no orbital, as between the atoms. Most metals' empty p shells aren't projected on, so their neighbours' counts and shares take in part of that weight.", "These states are calculated without spin–orbit coupling, which would split Se 4p.", "The remaining notes are on the crystal's structure and ground state.", "Without a U, r²SCAN can turn an insulating sulfide or selenide with moments into a metal, as r²SCAN did GaV₄S₈ in our tests, though most such metals had no gap in HSE06 either.", "r²SCAN can give a metal moments that are too large, or that the real one lacks, and can choose the wrong order."], "caution": "The crystal's structure or ground state is in some doubt; see the notes after the results.", "values": {"filled_shells": {"Cu 3d": {"electrons_per_atom": 9.7, "centre_eV": -2.17, "lower_mark_eV": -3.6, "upper_mark_eV": -0.9}, "Co 3d": {"electrons_per_atom": 7.5, "centre_eV": -2.62, "lower_mark_eV": -4.6, "upper_mark_eV": -0.8}, "Cr 3d": {"electrons_per_atom": 4.8, "centre_eV": -2.09, "lower_mark_eV": -4.7, "upper_mark_eV": -0.9}, "Se 4p": {"electrons_per_atom": 4.6, "centre_eV": -3.03, "lower_mark_eV": -5.0, "upper_mark_eV": -0.9}}, "states_at_the_fermi_level_per_eV_per_atom": 0.35, "mean_states_per_eV_per_atom_in_ranges_from_the_fermi_level": {"−1.5 to 0 eV": 0.99, "−0.3 to 0 eV": 0.36, "0 to 0.3 eV": 0.29, "0 to 1.5 eV": 0.16}, "shares_at_the_fermi_level_percent": {"Se 4p": 61, "Cr 3d": 17, "Cu 3d": 11, "Co 3d": 8, "the rest": 4}, "states_at_the_fermi_level_per_eV_per_atom_of_its_element": {"Cu 3d": 0.36, "Co 3d": 0.8, "Cr 3d": 0.2, "Se 4p": 0.38}}, "structure": {"cell": {"a": 7.352, "c": 10.375}, "sites": [["Cu", "1a", 0, 0, 0], ["Cu", "2g", 0, 0.5, 0.2496], ["Co", "1c", 0.5, 0.5, 0.5], ["Cr", "4j", 0.2477, 0, 0.3746], ["Cr", "4k", 0.2499, 0.5, 0.8765], ["Se", "4j", 0.2346, 0, 0.6185], ["Se", "4j", 0.2645, 0, 0.1314], ["Se", "4k", 0.2354, 0.5, 0.6321], ["Se", "4k", 0.2643, 0.5, 0.1179]], "relaxed_in": "r²SCAN", "starting_structure": "a calculated one from the Materials Project"}, "ground_state": {"method": "r²SCAN", "program": "our DFT code", "energy_above_hull_meV_per_atom": 2, "magnetic_order": "ferrimagnetic", "kind_of_order_is_decided_in_this_method": false}, "notes_on_the_results": {"notes": ["Within 1.5 eV of the Fermi level the density of states, per eV and atom and averaged over about 0.1 eV, is highest (2.05) at −1.30 eV. It stays above half of that from −2.53 to −0.88 eV, which reaches beyond those 1.5 eV. Unaveraged, it is under 0.002, as in a gap or a very light band, from about +0.48 to +0.73 eV.", "The remaining notes are on the crystal's structure and ground state.", "The magnetic order is undecided, since the lowest states are too close to rank with confidence."]}, "run_times": {"this_property": ["Our DFT code, r²SCAN single point with density of states (28 atoms, 100 k-points, 567-point k-mesh for the density of states, spin-polarised): 4.7 min on 16 vCPUs (AMD EPYC)."]}}